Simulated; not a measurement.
{"formula": "MnCoCuZn", "space_group": "F-43m", "property": "magnetic moments under pressure", "method": {"name": "r²SCAN, from cells of slightly less and more volume with the shape and atoms relaxed, at 0 K", "program": "dft", "known_error": "In our tests of r²SCAN on three strongly magnetic metals, the net moment's fall with pressure was within 12% of the measured one in two of them, but three times too small in YFe₂, and in 29 crystals whose d ln m/d ln V was 1 or more, another meta-GGA found no magnetic order in half, and typically differed by a factor of two in the rest."}, "notes": ["The remaining notes are on the crystal's structure and ground state.", "r²SCAN puts the magnetic metals Cr, Fe and Co too low in energy beside many of their compounds, so one that has been made can seem unstable, most of all where that element is among its competing phases.", "r²SCAN can give a metal moments that are too large, or that the real one lacks, and can choose the wrong order."], "structure": {"cell": {"a": 5.818}, "sites": [["Mn", "4a", 0, 0, 0], ["Co", "4c", 0.25, 0.25, 0.25], ["Cu", "4d", 0.75, 0.75, 0.75], ["Zn", "4b", 0.5, 0.5, 0.5]], "relaxed_in": "r²SCAN", "starting_structure": "a calculated one from the Open Quantum Materials Database"}, "values": {"log_moment_slope_with_log_volume": 0.49, "hydrostatic_bulk_modulus_GPa": 140}, "ground_state": {"method": "r²SCAN", "program": "dft", "energy_above_hull_meV_per_atom": 73, "magnetic_order": "ferromagnetic"}, "notes_on_the_results": {"notes": ["With 2% less and more volume (steps of 0.02 in ln V), and the shape and atoms relaxed, in the same magnetic order, the pressure changes by +2.95 and −2.66 GPa, which is a bulk modulus of 140 GPa.", "The integral of the spin density's size, which is 1.45 μB per atom, changes by −0.99% when squeezed and by +0.99% when stretched, so d ln m/d ln V is 0.49. The net moment changes by −0.035 and +0.036 μB per formula unit."]}, "run_times": {"this_property": ["r²SCAN relaxation in a fixed cell, 3 runs (4 atoms, 16×16×16 k-mesh, spin-polarised, 1 step): 10 to 12 s each on 16 vCPUs (Intel Xeon), summing to 33 s."]}}